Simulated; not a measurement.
{"formula": "C12H13Br2N3Pd", "space_group": "P-1", "property": "orbital make-up of the electronic states", "method": {"name": "r²SCAN+rVV10, with Löwdin's projections of the states", "program": "our DFT code", "known_error": "In our tests on 61 crystals, our DFT code and VASP agreed within 0.05 eV on a centre and 1 point on a share nine times in ten, but another choice of orbitals often changes a share by 10 to 60% of itself, and typically moves a centre by 0.1 eV, or by 0.3 for an early metal's d and 0.7 for a metal's p."}, "notes": ["Our DFT code projects the states on free atoms' orbitals, made orthogonal by Löwdin's method, and our own script averages over energy, so counts and shares are approximate.", "A shell's centre is the mean energy of the middle 80% of its filled states, over all its element's atoms, and its marks are the means around their 10% and 90% points. Its count includes its share of the bonds, so a formally empty shell has one too.", "What a shell has below the lowest energy that is counted, as in the 2s bands of N, O and F, is left out, so its count can be short.", "Energies are from the valence-band top, and states are counted down to −12 eV. A shell may have gaps between its marks, so its centre is a mean and needn't be a level. Weight in a distant band can pull a mark far out, and the centre too.", "The shares of the highest filled and the lowest empty state are means over any states that are degenerate with them. Those within 0.3 eV can differ, since a flatter band nearby can outweigh that state.", "The rest of the states lies in shells that aren't named, such as most elements' outer s, or in no orbital, as between the atoms. Most metals' empty p shells aren't projected on, so their neighbours' counts and shares take in part of that weight.", "These states are calculated without spin–orbit coupling, which would split Br 4p.", "The remaining notes are on the crystal's structure and ground state.", "In a crystal of molecules, the gap in r²SCAN+rVV10 was typically 35 to 45% narrower than by G₀W₀ in our tests."], "values": {"filled_shells": {"N 2p": {"electrons_per_atom": 3.1, "centre_eV": -5.8, "lower_mark_eV": -10.0, "upper_mark_eV": -1.8}, "H 1s": {"electrons_per_atom": 0.7, "centre_eV": -5.87, "lower_mark_eV": -9.4, "upper_mark_eV": -3.4}, "Pd 4d": {"electrons_per_atom": 8.8, "centre_eV": -1.75, "lower_mark_eV": -4.5, "upper_mark_eV": -0.2}, "C 2p": {"electrons_per_atom": 2.7, "centre_eV": -5.07, "lower_mark_eV": -9.0, "upper_mark_eV": -1.3}, "Br 4p": {"electrons_per_atom": 5.5, "centre_eV": -1.26, "lower_mark_eV": -2.8, "upper_mark_eV": -0.2}}, "shares_within_0.3_eV_of_the_valence_band_top_percent": {"Br 4p": 47, "Pd 4d": 32, "C 2p": 14, "N 2p": 3, "the rest": 3}, "shares_within_0.3_eV_of_the_conduction_band_bottom_percent": {"Pd 4d": 36, "Br 4p": 21, "C 2p": 17, "N 2p": 9, "H 1s": 2, "the rest": 16}, "shares_of_the_highest_filled_state_percent": {"Br 4p": 37, "Pd 4d": 28, "C 2p": 27, "N 2p": 7, "the rest": 1}, "shares_of_the_lowest_empty_state_percent": {"Pd 4d": 38, "Br 4p": 22, "C 2p": 12, "N 2p": 7, "H 1s": 2, "the rest": 18}}, "structure": {"cell": {"a": 7.676, "b": 9.176, "c": 9.872, "alpha": 81.61, "beta": 78.13, "gamma": 86.04}, "sites": [["N", "2i", 0.0815, 0.2932, 0.2052], ["N", "2i", 0.2551, 0.2517, 0.0141], ["N", "2i", 0.3842, 0.4316, 0.8471], ["H", "2i", 0.0128, 0.0685, 0.2835], ["H", "2i", 0.0543, 0.6406, 0.4558], ["H", "2i", 0.0392, 0.5223, 0.7116], ["H", "2i", 0.1631, 0.6832, 0.6665], ["H", "2i", 0.2353, 0.0135, 0.038], ["H", "2i", 0.2268, 0.2404, 0.573], ["H", "2i", 0.2191, 0.8876, 0.4222], ["H", "2i", 0.2887, 0.2232, 0.3836], ["H", "2i", 0.3548, 0.5781, 0.4676], ["H", "2i", 0.3798, 0.8499, 0.5284], ["H", "2i", 0.4238, 0.0652, 0.838], ["H", "2i", 0.4129, 0.9917, 0.383], ["H", "2i", 0.5001, 0.4062, 0.3042], ["Pd", "2i", 0.2515, 0.5608, 0.9925], ["C", "2i", 0.0295, 0.6414, 0.6796], ["C", "2i", 0.0372, 0.3251, 0.4538], ["C", "2i", 0.0893, 0.1421, 0.2014], ["C", "2i", 0.1824, 0.363, 0.0893], ["C", "2i", 0.1926, 0.2593, 0.4705], ["C", "2i", 0.1985, 0.1152, 0.0813], ["C", "2i", 0.3643, 0.2862, 0.8846], ["C", "2i", 0.3625, 0.8821, 0.4206], ["C", "2i", 0.4437, 0.1812, 0.8019], ["C", "2i", 0.434, 0.6216, 0.3678], ["C", "2i", 0.4526, 0.773, 0.3282], ["C", "2i", 0.4852, 0.4761, 0.7217], ["Br", "2i", 0.0881, 0.7112, 0.1651], ["Br", "2i", 0.3616, 0.7938, 0.8438]], "relaxed_in": "r²SCAN+rVV10", "starting_structure": "a measured one from the Crystallography Open Database"}, "ground_state": {"method": "r²SCAN+rVV10", "program": "our DFT code", "energy_above_hull_meV_per_atom": 235, "magnetic_order": "none"}, "run_times": {"this_property": ["Our DFT code, r²SCAN+rVV10 single point with density of states (62 atoms, 36 k-points, 288-point k-mesh for the density of states): 5.2 min on 16 vCPUs (Intel Xeon)."]}}